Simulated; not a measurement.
{"formula": "Ni2P", "space_group": "P-62m", "property": "a structure, formation energy and energy above competing phases from up to four learned potentials", "method": {"name": "a look by learned potentials, starting from the crystal as relaxed in r²SCAN", "program": "UPET 0.3.1; MACE 0.3.16; ASE 3.30", "run_in": "the learned potential PET-OMATPES", "as_run": ["Learned potentials relaxed the crystal again, with its symmetry kept, so the structure and all values here come from their relaxations and not from DFT's. They give no moments and no gap. This is PET-OMATPES's structure."], "in_general": "Up to four learned potentials, and not DFT, relax the crystal, its elements and its likeliest competing phases: PET-MAD 1.6 and PET-OMATPES, which learned r²SCAN, and PET-OMat and MACE-MPA-0, which learned PBE. The first that suits it gives the values. None has dispersion or tells magnetic orders apart. For nine in ten dense, nonmagnetic crystals, volume was within 1% of r²SCAN's, and energy above competing phases within 25 meV per atom. ASE relaxes each structure, and our own scripts compare their energies. A gas is taken as a solid, with a fixed correction to r²SCAN's gas in the potentials that learned that functional."}, "notes": ["potential | learned from | space group | volume (Å³ per atom) | formation energy (eV per atom) | height above the lowest mixture (meV per atom) | height above the formula's lowest other listed structure (meV per atom)", "Fixed settings of the potentials' relaxations of a crystal and its competing phases, unless a run says otherwise: BFGS moves the atoms and the cell together, in steps of up to 0.15 Å, until the forces are under 0.003 eV/Å or ten energies in a row lie within 0.04 meV per atom. It stops after 300 steps, or fewer in a cell of over 20 atoms, and has then settled only if its energy moved by under 2 meV per atom in the last fifth of those steps."], "structure": {"cell": {"a": 5.809, "c": 3.353}, "sites": [["Ni", "3f", 0.4009, 0, 0], ["Ni", "3g", 0.7412, 0, 0.5], ["P", "1a", 0, 0, 0], ["P", "2d", "1/3", "2/3", 0.5]], "relaxed_in": "r²SCAN", "starting_structure": "a measured one from the Crystallography Open Database"}, "values": {"volume_in_a_learned_potential_at_its_own_relaxed_structure_in_Å³_per_atom": 10.88, "formation_energy_in_a_learned_potential_at_its_own_relaxed_structures_in_eV_per_atom": -0.483, "energy_above_competing_phases_in_a_learned_potential_at_its_own_relaxed_structures_in_meV_per_atom": 22}, "notes_on_the_results": {"notes": ["Learned potentials relaxed the crystal again, with its symmetry kept, so the structure and all values here come from their relaxations and not from DFT's. They give no moments and no gap. This is PET-OMATPES's structure.", "Relaxed Ni₂P: space group P-62m, 9 atoms in the primitive cell, 10.88 Å³ per atom, 7.55 g/cm³", "{\"group\": \"P-62m\", \"cell\": {\"a\": 5.812, \"c\": 3.348}, \"sites\": [[\"Ni\", \"3f\", 0.3986, 0, 0], [\"Ni\", \"3g\", 0.7408, 0, 0.5], [\"P\", \"1a\", 0, 0, 0], [\"P\", \"2d\", \"1/3\", \"2/3\", 0.5]]}", "Neighbours: Ni1 has 5 P (1 at 2.32 and 4 at 2.44 Å) and 6 Ni (2 at 2.60 and 4 at 2.64 Å). Ni2 has 4 P (2 at 2.18 and 2 at 2.25 Å) and 8 Ni (2 at 2.60, 2 at 2.61 and 4 at 2.64 Å) [NiP₄ tetrahedron, angles 96 to 115°]. P1 has 9 Ni (6 at 2.25 and 3 at 2.32 Å) [PNi₉ tricapped trigonal prism]. P2 has 9 Ni (3 at 2.18 and 6 at 2.44 Å) [PNi₉ tricapped trigonal prism].", "PET-OMATPES | r²SCAN | P-62m | 10.88 | −0.483 | 0 | 22", "PET-OMat | PBE | P-62m | 11.11 | −0.509 | −17 | −9", "MACE-MPA-0 | PBE | P-62m | 11.10 | −0.492 | −8 | 15", "Each potential's energies are on its own scale. It relaxed the elements too, and the listed phases that were likeliest to compete: 9 compounds of other formulas and 2 other structures of this formula. In PET-OMATPES the energy above these competing phases is 22 meV per atom, which is the height above the lowest other listed structure.", "PET-MAD is left out, since it learned from calculations without spin. Given the above, the following numbers count as no result, and can be far off. PET-MAD gave a volume of 10.91 Å³ per atom, a formation energy of −0.580 eV per atom, a height of 1 meV per atom above the lowest mixture and a height of 29 meV per atom above the formula's lowest other listed structure.", "In each potential, the lowest mixture is 69% Ni₁₂P₅ (from the Materials Project, space group I4/m) and 31% Ni₁₁P₈ (structure by analogy, space group C2/c), by atoms. In each potential, the formula's lowest other listed structure is Ni₂P (from Alexandria, space group Fm-3m).", "Relaxing the crystal took 10 steps in PET-OMATPES (from PET-OMat's result), 5 steps in PET-OMat and 10 steps in MACE-MPA-0."]}, "run_times": {"this_calculation": ["The learned potentials MACE-MPA-0, PET-MAD, PET-OMat and PET-OMATPES, relaxation in each, 16 runs: from 18 s (9 atoms) to 49 s (42 atoms) on 4 vCPUs (AMD EPYC), summing to 8.8 min."]}}